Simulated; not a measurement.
{"material": "amorphous Pr₀.₈Be₀.₂O₀.₈₅N₀.₃₇ on GaN", "family": "amorphous insulators on GaN and silicon carbide", "design": {"channel": "GaN", "host": "Pr", "guest": "Be", "share": 0.2, "nitrogen": 0.3}, "what": "one periodic stack of amorphous Pr₀.₈Be₀.₂O₀.₈₅N₀.₃₇ and GaN(0001), with two interfaces", "formula": "Be10Ga120Pr40H18N140O49", "method": "Quenched from the melt with the learned potential PET-MAD, and partly relaxed in r²SCAN (our DFT code) with the channel's inner planes held. The barriers use this stack's line-up, HSE06 edges for the channel, and dielectric-dependent PBE0 edges for the vibrating glass. The channel is two mirrored halves, whose backs are capped with hydrogen and face each other across a gap.", "check_against_measurements": {"summary": "Barriers for holes were compared with 18 photoemission values from three groups, mostly of simple oxides on GaN. A change of insulator within one group's values was 0.63 eV off, against 1.03 eV for predicting no change, but among the metal oxides alone it was hardly better than predicting no change. Barriers for electrons failed the same check (1.6 eV off, no better than no change), and oxynitrides, the interface's own dipole and the other properties are unchecked.", "properties": {"barrier for holes": {"bar": "missed, with an error in a change of 0.63 eV, where 0.5 was allowed and predicting no change gives 1.03", "least_change_taken_as_resolved": "0.65 eV"}}, "failed": {"barrier for electrons": "an error in a change of 1.63 eV, against a bar of 0.50 and 1.60 for predicting no change"}}, "known_limit": "Against 12 measured cases on GaN and SiC, ten of this method's conduction edges were within about 0.8 eV, as often high as low. MgO's was about 3 eV too low, and that of an oxide of Al and Ti 1.5 eV too high. So a change in the barrier for electrons between insulators was no better than predicting none. Where our DFT code holds a lanthanide's 4f shell in the core, it uses pslibrary's PAW files with an added f projector. That projector was set by agreement with VASP, so a repeat in VASP isn't wholly independent.", "caveats": ["The learned potential treated Pr as La. DFT has Pr with its 4f shell in the core, so the edges leave out any 4f levels.", "By our own rule, a cell is partly crystallised if its cations' strongest Bragg peak is over half a perfect crystal's. Glassy ones have 0.15 to 0.4 of it, and some lie between.", "The hybrid's gaps of these glasses can miss those of real films by about 2 eV either way. Silica's is 9.9 eV against a measured 8.9 (Afanas'ev and Stesmans, 2000), and MgO's barriers on GaN are 2.3 eV for holes and 0.1 for electrons, against a measured 1.2 and 2.8 (Supardan and colleagues, 2019)."], "quench_ps": 13.8, "partly_crystallised": false, "strongest_bragg_peak_of_the_cations": 0.291, "barriers_ev": {"electrons": 0.315, "holes": -0.254}, "r2scan_gap_at_one_k_point_ev": 0.29, "largest_force_left_ev_angstrom": 0.555, "structure_from_learned_potential": {"lattice_angstrom": [[9.567, 5.524, 0.0], [-9.567, 5.524, 0.0], [0.0, 0.0, 49.728]], "sites_fractional": [["Ga", 0.0072, 0.5126, 0.5647], ["Ga", 0.1678, 0.8333, 0.5525], ["Ga", 0.009, 0.0088, 0.564], ["Ga", 0.1622, 0.3429, 0.566], ["Ga", 0.3467, 0.6889, 0.5633], ["Ga", 0.3406, 0.1618, 0.5653], ["Ga", 0.4899, 0.4951, 0.5648], ["Ga", 0.6777, 0.8361, 0.5637], ["Ga", 0.4892, 0.9764, 0.5647], ["Ga", 0.6743, 0.3305, 0.5663], ["Ga", 0.8321, 0.6642, 0.5563], ["Ga", 0.8302, 0.1614, 0.5677], ["N", 0.1721, 0.6683, 0.549], ["N", 0.3373, 0.9992, 0.5498], ["N", 0.1777, 0.1768, 0.5535], ["N", 0.3304, 0.5079, 0.5525], ["N", 0.5166, 0.8353, 0.5481], ["N", 0.505, 0.3329, 0.5537], ["N", 0.663, 0.6611, 0.5521], ["N", 0.8421, 0.0046, 0.5508], ["N", 0.6595, 0.1568, 0.554], ["N", 0.8357, 0.4991, 0.5509], ["N", 0.9998, 0.8355, 0.5514], ["N", 0.9932, 0.3355, 0.553], ["Ga", 0.1672, 0.6628, 0.5098], ["Ga", 0.3381, 0.004, 0.5101], ["Ga", 0.1688, 0.1693, 0.5126], ["Ga", 0.3324, 0.5007, 0.5123], ["Ga", 0.502, 0.8339, 0.5103], ["Ga", 0.5015, 0.3336, 0.5127], ["Ga", 0.6632, 0.6663, 0.5111], ["Ga", 0.8335, 0.0014, 0.5119], ["Ga", 0.6664, 0.1648, 0.5131], ["Ga", 0.8334, 0.497, 0.5109], ["Ga", 0.9987, 0.8354, 0.5094], ["Ga", 0.9984, 0.3322, 0.5128], ["N", 0.0, 0.5, 0.4991], ["N", 0.1667, 0.8333, 0.4991], ["N", 0.0, 0.0, 0.4991], ["N", 0.1667, 0.3333, 0.4991], ["N", 0.3333, 0.6667, 0.4991], ["N", 0.3333, 0.1667, 0.4991], ["N", 0.5, 0.5, 0.4991], ["N", 0.6667, 0.8333, 0.4991], ["N", 0.5, 0.0, 0.4991], ["N", 0.6667, 0.3333, 0.4991], ["N", 0.8333, 0.6667, 0.4991], ["N", 0.8333, 0.1667, 0.4991], ["Ga", 0.0, 0.5, 0.4598], ["Ga", 0.1667, 0.8333, 0.4598], ["Ga", 0.0, 0.0, 0.4598], ["Ga", 0.1667, 0.3333, 0.4598], ["Ga", 0.3333, 0.6667, 0.4598], ["Ga", 0.3333, 0.1667, 0.4598], ["Ga", 0.5, 0.5, 0.4598], ["Ga", 0.6667, 0.8333, 0.4598], ["Ga", 0.5, 0.0, 0.4598], ["Ga", 0.6667, 0.3333, 0.4598], ["Ga", 0.8333, 0.6667, 0.4598], ["Ga", 0.8333, 0.1667, 0.4598], ["N", 0.1667, 0.6667, 0.4469], ["N", 0.3333, 1.0, 0.4469], ["N", 0.1667, 0.1667, 0.4469], ["N", 0.3333, 0.5, 0.4469], ["N", 0.5, 0.8333, 0.4469], ["N", 0.5, 0.3333, 0.4469], ["N", 0.6667, 0.6667, 0.4469], ["N", 0.8333, 1.0, 0.4469], ["N", 0.6667, 0.1667, 0.4469], ["N", 0.8333, 0.5, 0.4469], ["N", 0.0, 0.8333, 0.4469], ["N", 1.0, 0.3333, 0.4469], ["Ga", 0.1667, 0.6667, 0.4075], ["Ga", 0.3333, 1.0, 0.4075], ["Ga", 0.1667, 0.1667, 0.4075], ["Ga", 0.3333, 0.5, 0.4075], ["Ga", 0.5, 0.8333, 0.4075], ["Ga", 0.5, 0.3333, 0.4075], ["Ga", 0.6667, 0.6667, 0.4075], ["Ga", 0.8333, 1.0, 0.4075], ["Ga", 0.6667, 0.1667, 0.4075], ["Ga", 0.8333, 0.5, 0.4075], ["Ga", 0.0, 0.8333, 0.4075], ["Ga", 1.0, 0.3333, 0.4075], ["N", 0.0, 0.5, 0.3947], ["N", 0.1667, 0.8333, 0.3947], ["N", 0.0, 0.0, 0.3947], ["N", 0.1667, 0.3333, 0.3947], ["N", 0.3333, 0.6667, 0.3947], ["N", 0.3333, 0.1667, 0.3947], ["N", 0.5, 0.5, 0.3947], ["N", 0.6667, 0.8333, 0.3947], ["N", 0.5, 0.0, 0.3947], ["N", 0.6667, 0.3333, 0.3947], ["N", 0.8333, 0.6667, 0.3947], ["N", 0.8333, 0.1667, 0.3947], ["Ga", 0.0, 0.5, 0.3553], ["Ga", 0.1667, 0.8333, 0.3553], ["Ga", 0.0, 0.0, 0.3553], ["Ga", 0.1667, 0.3333, 0.3553], ["Ga", 0.3333, 0.6667, 0.3553], ["Ga", 0.3333, 0.1667, 0.3553], ["Ga", 0.5, 0.5, 0.3553], ["Ga", 0.6667, 0.8333, 0.3553], ["Ga", 0.5, 0.0, 0.3553], ["Ga", 0.6667, 0.3333, 0.3553], ["Ga", 0.8333, 0.6667, 0.3553], ["Ga", 0.8333, 0.1667, 0.3553], ["N", 0.1667, 0.6667, 0.3424], ["N", 0.3333, 1.0, 0.3424], ["N", 0.1667, 0.1667, 0.3424], ["N", 0.3333, 0.5, 0.3424], ["N", 0.5, 0.8333, 0.3424], ["N", 0.5, 0.3333, 0.3424], ["N", 0.6667, 0.6667, 0.3424], ["N", 0.8333, 1.0, 0.3424], ["N", 0.6667, 0.1667, 0.3424], ["N", 0.8333, 0.5, 0.3424], ["N", 0.0, 0.8333, 0.3424], ["N", 1.0, 0.3333, 0.3424], ["H", 0.3333, 1.0, 0.3219], ["H", 0.1667, 0.1667, 0.3219], ["H", 0.3333, 0.5, 0.3219], ["H", 0.5, 0.8333, 0.3219], ["H", 0.6667, 0.6667, 0.3219], ["H", 0.6667, 0.1667, 0.3219], ["H", 0.8333, 0.5, 0.3219], ["H", 0.0, 0.8333, 0.3219], ["H", 1.0, 0.3333, 0.3219], ["Ga", 0.0018, 0.5012, 0.0081], ["Ga", 0.1624, 0.827, 0.0007], ["Ga", 0.0167, 0.003, 0.9974], ["Ga", 0.1684, 0.3543, 0.001], ["Ga", 0.316, 0.6426, 0.001], ["Ga", 0.3434, 0.1772, 0.9955], ["Ga", 0.5019, 0.4955, 0.01], ["Ga", 0.6505, 0.8182, 0.0022], ["Ga", 0.4856, 0.9853, 0.9958], ["Ga", 0.676, 0.3303, 0.9973], ["Ga", 0.832, 0.6696, 0.9982], ["Ga", 0.837, 0.1625, 0.9954], ["N", 0.1673, 0.6673, 0.0152], ["N", 0.3284, 0.0019, 0.011], ["N", 0.1728, 0.1802, 0.0102], ["N", 0.3389, 0.4973, 0.0172], ["N", 0.4844, 0.8213, 0.0127], ["N", 0.5107, 0.3315, 0.0127], ["N", 0.6684, 0.6631, 0.0149], ["N", 0.8323, 0.9915, 0.0093], ["N", 0.6639, 0.1566, 0.0095], ["N", 0.833, 0.5017, 0.0123], ["N", 0.9992, 0.8321, 0.0135], ["N", 0.9923, 0.3281, 0.0142], ["Ga", 0.1686, 0.6692, 0.0541], ["Ga", 0.3333, 0.0007, 0.0509], ["Ga", 0.1681, 0.1681, 0.0508], ["Ga", 0.3325, 0.5, 0.0552], ["Ga", 0.4976, 0.8328, 0.052], ["Ga", 0.5007, 0.3292, 0.0529], ["Ga", 0.6695, 0.6686, 0.054], ["Ga", 0.8346, 0.9998, 0.0507], ["Ga", 0.6663, 0.1642, 0.0503], ["Ga", 0.8308, 0.5003, 0.0526], ["Ga", 0.0, 0.8337, 0.0522], ["Ga", 0.9983, 0.3301, 0.0534], ["N", 0.0, 0.5, 0.0651], ["N", 0.1667, 0.8333, 0.0651], ["N", 0.0, 0.0, 0.0651], ["N", 0.1667, 0.3333, 0.0651], ["N", 0.3333, 0.6667, 0.0651], ["N", 0.3333, 0.1667, 0.0651], ["N", 0.5, 0.5, 0.0651], ["N", 0.6667, 0.8333, 0.0651], ["N", 0.5, 0.0, 0.0651], ["N", 0.6667, 0.3333, 0.0651], ["N", 0.8333, 0.6667, 0.0651], ["N", 0.8333, 0.1667, 0.0651], ["Ga", 0.0, 0.5, 0.1045], ["Ga", 0.1667, 0.8333, 0.1045], ["Ga", 0.0, 0.0, 0.1045], ["Ga", 0.1667, 0.3333, 0.1045], ["Ga", 0.3333, 0.6667, 0.1045], ["Ga", 0.3333, 0.1667, 0.1045], ["Ga", 0.5, 0.5, 0.1045], ["Ga", 0.6667, 0.8333, 0.1045], ["Ga", 0.5, 0.0, 0.1045], ["Ga", 0.6667, 0.3333, 0.1045], ["Ga", 0.8333, 0.6667, 0.1045], ["Ga", 0.8333, 0.1667, 0.1045], ["N", 0.1667, 0.6667, 0.1173], ["N", 0.3333, 1.0, 0.1173], ["N", 0.1667, 0.1667, 0.1173], ["N", 0.3333, 0.5, 0.1173], ["N", 0.5, 0.8333, 0.1173], ["N", 0.5, 0.3333, 0.1173], ["N", 0.6667, 0.6667, 0.1173], ["N", 0.8333, 1.0, 0.1173], ["N", 0.6667, 0.1667, 0.1173], ["N", 0.8333, 0.5, 0.1173], ["N", 0.0, 0.8333, 0.1173], ["N", 1.0, 0.3333, 0.1173], ["Ga", 0.1667, 0.6667, 0.1567], ["Ga", 0.3333, 1.0, 0.1567], ["Ga", 0.1667, 0.1667, 0.1567], ["Ga", 0.3333, 0.5, 0.1567], ["Ga", 0.5, 0.8333, 0.1567], ["Ga", 0.5, 0.3333, 0.1567], ["Ga", 0.6667, 0.6667, 0.1567], ["Ga", 0.8333, 1.0, 0.1567], ["Ga", 0.6667, 0.1667, 0.1567], ["Ga", 0.8333, 0.5, 0.1567], ["Ga", 0.0, 0.8333, 0.1567], ["Ga", 1.0, 0.3333, 0.1567], ["N", 0.0, 0.5, 0.1696], ["N", 0.1667, 0.8333, 0.1696], ["N", 0.0, 0.0, 0.1696], ["N", 0.1667, 0.3333, 0.1696], ["N", 0.3333, 0.6667, 0.1696], ["N", 0.3333, 0.1667, 0.1696], ["N", 0.5, 0.5, 0.1696], ["N", 0.6667, 0.8333, 0.1696], ["N", 0.5, 0.0, 0.1696], ["N", 0.6667, 0.3333, 0.1696], ["N", 0.8333, 0.6667, 0.1696], ["N", 0.8333, 0.1667, 0.1696], ["Ga", 0.0, 0.5, 0.2089], ["Ga", 0.1667, 0.8333, 0.2089], ["Ga", 0.0, 0.0, 0.2089], ["Ga", 0.1667, 0.3333, 0.2089], ["Ga", 0.3333, 0.6667, 0.2089], ["Ga", 0.3333, 0.1667, 0.2089], ["Ga", 0.5, 0.5, 0.2089], ["Ga", 0.6667, 0.8333, 0.2089], ["Ga", 0.5, 0.0, 0.2089], ["Ga", 0.6667, 0.3333, 0.2089], ["Ga", 0.8333, 0.6667, 0.2089], ["Ga", 0.8333, 0.1667, 0.2089], ["N", 0.1667, 0.6667, 0.2218], ["N", 0.3333, 1.0, 0.2218], ["N", 0.1667, 0.1667, 0.2218], ["N", 0.3333, 0.5, 0.2218], ["N", 0.5, 0.8333, 0.2218], ["N", 0.5, 0.3333, 0.2218], ["N", 0.6667, 0.6667, 0.2218], ["N", 0.8333, 1.0, 0.2218], ["N", 0.6667, 0.1667, 0.2218], ["N", 0.8333, 0.5, 0.2218], ["N", 0.0, 0.8333, 0.2218], ["N", 1.0, 0.3333, 0.2218], ["H", 0.3333, 1.0, 0.2423], ["H", 0.1667, 0.1667, 0.2423], ["H", 0.3333, 0.5, 0.2423], ["H", 0.5, 0.8333, 0.2423], ["H", 0.6667, 0.6667, 0.2423], ["H", 0.6667, 0.1667, 0.2423], ["H", 0.8333, 0.5, 0.2423], ["H", 0.0, 0.8333, 0.2423], ["H", 1.0, 0.3333, 0.2423], ["Pr", 0.1786, 0.7143, 0.7575], ["O", 0.3624, 0.7188, 0.8952], ["O", 0.523, 0.7507, 0.6508], ["Pr", 0.148, 0.5108, 0.694], ["Be", 0.7589, 0.2517, 0.7941], ["Pr", 0.1684, 0.9673, 0.8073], ["O", 0.4138, 0.3494, 0.6968], ["N", 0.4884, 0.044, 0.7099], ["Pr", 0.4207, 0.1315, 0.7468], ["O", 0.1223, 0.8755, 0.6586], ["N", 0.3835, 0.2251, 0.9582], ["O", 0.3207, 0.9416, 0.8417], ["Be", 0.2655, 0.3055, 0.6799], ["Be", 0.0914, 0.9826, 0.6747], ["N", 0.8791, 0.4192, 0.6793], ["N", 0.7192, 0.3171, 0.8203], ["N", 0.8264, 0.1308, 0.6062], ["Pr", 0.8632, 0.99, 0.8243], ["Pr", 0.5891, 0.8531, 0.8759], ["N", 0.8767, 0.1813, 0.9573], ["O", 0.3937, 0.7116, 0.7064], ["Pr", 0.6316, 0.4994, 0.9409], ["O", 0.2527, 0.1835, 0.8345], ["N", 0.918, 0.294, 0.7826], ["Pr", 0.6419, 0.4888, 0.6246], ["O", 0.3576, 0.319, 0.7503], ["O", 0.8368, 0.2808, 0.9022], ["Be", 0.9908, 0.8075, 0.96], ["Be", 0.4298, 0.1336, 0.6272], ["Be", 0.3211, 0.3251, 0.7212], ["O", 0.7237, 0.3584, 0.6029], ["O", 0.6659, 0.7449, 0.7288], ["O", 0.7211, 0.5464, 0.8952], ["Pr", 0.8139, 0.9251, 0.9475], ["N", 0.0508, 0.9832, 0.9593], ["O", 0.5251, 0.1511, 0.8955], ["Pr", 0.3228, 0.4791, 0.8817], ["Pr", 0.1883, 0.8167, 0.6182], ["Pr", 0.6004, 0.9499, 0.6258], ["N", 0.9362, 0.8269, 0.8294], ["O", 0.271, 0.5892, 0.8442], ["O", 0.4282, 0.5036, 0.925], ["Pr", 0.9329, 0.8714, 0.7427], ["Pr", 0.5711, 0.8989, 0.7387], ["Be", 0.1542, 0.2345, 0.8209], ["N", 0.9681, 0.9068, 0.6985], ["N", 0.8592, 0.6143, 0.7558], ["N", 0.8262, 0.6949, 0.9601], ["O", 0.124, 0.4085, 0.9102], ["Pr", 0.8536, 0.4037, 0.7421], ["N", 0.3927, 0.8152, 0.5958], ["O", 0.0978, 0.4827, 0.7407], ["O", 0.1464, 0.3658, 0.6037], ["Pr", 0.7311, 0.3531, 0.8702], ["Pr", 0.3285, 0.5862, 0.6242], ["O", 0.1275, 0.7117, 0.7082], ["O", 0.0839, 0.6493, 0.8009], ["Pr", 0.5093, 0.9947, 0.8075], ["O", 0.1137, 0.7745, 0.964], ["N", 0.1494, 0.1479, 0.6674], ["O", 0.0626, 0.1066, 0.797], ["O", 0.7214, 0.8518, 0.6005], ["Pr", 0.3323, 0.8652, 0.6829], ["Pr", 0.9784, 0.187, 0.8887], ["O", 0.6937, 0.5598, 0.6681], ["Pr", 0.8487, 0.6057, 0.8066], ["Pr", 0.3247, 0.1215, 0.8745], ["Pr", 0.1206, 0.2905, 0.7629], ["Pr", 0.6082, 0.5326, 0.7497], ["O", 0.9515, 0.5758, 0.858], ["O", 0.2298, 0.3879, 0.8051], ["O", 0.1466, 0.8884, 0.8929], ["O", 0.4038, 0.1238, 0.7927], ["O", 0.2972, 0.443, 0.6621], ["Pr", 0.9601, 0.1277, 0.6936], ["Pr", 0.4841, 0.3328, 0.8153], ["Pr", 0.2127, 0.2127, 0.6241], ["O", 0.7218, 0.3584, 0.96], ["O", 0.6129, 0.8752, 0.8282], ["O", 0.2051, 0.2172, 0.8984], ["Pr", 0.2007, 0.7342, 0.8651], ["O", 0.8794, 0.0806, 0.7441], ["N", 0.4429, 0.9445, 0.9586], ["O", 0.1649, 0.9281, 0.7591], ["O", 0.0351, 0.5747, 0.6003], ["O", 0.8446, 0.9496, 0.8733], ["O", 0.5665, 0.638, 0.8696], ["O", 0.1957, 0.6593, 0.6494], ["O", 0.0293, 0.2292, 0.8433], ["Pr", 0.0384, 0.4353, 0.8211], ["O", 0.605, 0.7622, 0.9663], ["O", 0.4307, 0.0088, 0.6406], ["N", 0.9008, 0.3053, 0.6794], ["O", 0.4618, 0.4847, 0.6021], ["O", 0.0082, 0.0157, 0.6015], ["Be", 0.6003, 0.5235, 0.8759], ["Pr", 0.9773, 0.4155, 0.9422], ["Pr", 0.2611, 0.9847, 0.9401], ["Pr", 0.9114, 0.7719, 0.8753], ["Be", 0.8185, 0.1473, 0.765], ["Pr", 0.4406, 0.6413, 0.8082], ["O", 0.4812, 0.2746, 0.6413], ["Pr", 0.5309, 0.6262, 0.6864], ["Pr", 0.4134, 0.7228, 0.9414], ["O", 0.6251, 0.3424, 0.73], ["O", 0.1782, 0.3078, 0.712], ["Pr", 0.5885, 0.2735, 0.6853], ["O", 0.3314, 0.1032, 0.6017], ["O", 0.6467, 0.9271, 0.9188], ["O", 0.5148, 0.3771, 0.8631], ["Be", 0.8604, 0.0006, 0.6038], ["Pr", 0.6349, 0.1318, 0.9349], ["N", 0.6607, 0.1173, 0.7706], ["Pr", 0.939, 0.678, 0.6828], ["Pr", 0.2311, 0.2967, 0.9436], ["N", 0.2103, 0.4993, 0.971], ["N", 0.5996, 0.5568, 0.7961], ["Pr", 0.9265, 0.359, 0.6249], ["N", 0.4185, 0.7966, 0.7762]]}, "structure_after_r2scan": {"lattice_angstrom": [[9.567, 5.524, 0.0], [-9.567, 5.524, 0.0], [0.0, 0.0, 49.728]], "sites_fractional": [["Ga", 0.0041, 0.5081, 0.5649], ["Ga", 0.1665, 0.8341, 0.5516], ["Ga", 0.0066, 0.0061, 0.5645], ["Ga", 0.1601, 0.3391, 0.5662], ["Ga", 0.344, 0.689, 0.563], ["Ga", 0.3377, 0.1599, 0.5653], ["Ga", 0.4928, 0.501, 0.5649], ["Ga", 0.6777, 0.8312, 0.5634], ["Ga", 0.4871, 0.9756, 0.5644], ["Ga", 0.6764, 0.3352, 0.5667], ["Ga", 0.8387, 0.6654, 0.5731], ["Ga", 0.8267, 0.1605, 0.5679], ["N", 0.1689, 0.6685, 0.5491], ["N", 0.3369, 0.9988, 0.5495], ["N", 0.1764, 0.1757, 0.5532], ["N", 0.3272, 0.5076, 0.5525], ["N", 0.5155, 0.835, 0.5482], ["N", 0.5021, 0.332, 0.5541], ["N", 0.6654, 0.6599, 0.552], ["N", 0.8408, 0.005, 0.5509], ["N", 0.6571, 0.1569, 0.554], ["N", 0.8367, 0.4992, 0.5516], ["N", 0.0008, 0.8369, 0.5517], ["N", 0.9927, 0.3324, 0.5527], ["Ga", 0.1662, 0.662, 0.51], ["Ga", 0.3381, 0.0043, 0.5101], ["Ga", 0.1681, 0.1687, 0.5131], ["Ga", 0.3329, 0.5007, 0.5128], ["Ga", 0.503, 0.8339, 0.5105], ["Ga", 0.502, 0.3345, 0.5134], ["Ga", 0.6669, 0.6655, 0.5131], ["Ga", 0.8334, 0.0013, 0.5123], ["Ga", 0.6665, 0.1661, 0.5136], ["Ga", 0.8335, 0.5002, 0.5131], ["Ga", 0.9931, 0.833, 0.5117], ["Ga", 0.9979, 0.3323, 0.5132], ["N", 0.0, 0.5, 0.4991], ["N", 0.1667, 0.8333, 0.4991], ["N", 0.0, 0.0, 0.4991], ["N", 0.1667, 0.3333, 0.4991], ["N", 0.3333, 0.6667, 0.4991], ["N", 0.3333, 0.1667, 0.4991], ["N", 0.5, 0.5, 0.4991], ["N", 0.6667, 0.8333, 0.4991], ["N", 0.5, 0.0, 0.4991], ["N", 0.6667, 0.3333, 0.4991], ["N", 0.8333, 0.6667, 0.4991], ["N", 0.8333, 0.1667, 0.4991], ["Ga", 0.0, 0.5, 0.4598], ["Ga", 0.1667, 0.8333, 0.4598], ["Ga", 0.0, 0.0, 0.4598], ["Ga", 0.1667, 0.3333, 0.4598], ["Ga", 0.3333, 0.6667, 0.4598], ["Ga", 0.3333, 0.1667, 0.4598], ["Ga", 0.5, 0.5, 0.4598], ["Ga", 0.6667, 0.8333, 0.4598], ["Ga", 0.5, 0.0, 0.4598], ["Ga", 0.6667, 0.3333, 0.4598], ["Ga", 0.8333, 0.6667, 0.4598], ["Ga", 0.8333, 0.1667, 0.4598], ["N", 0.1667, 0.6667, 0.4469], ["N", 0.3333, 1.0, 0.4469], ["N", 0.1667, 0.1667, 0.4469], ["N", 0.3333, 0.5, 0.4469], ["N", 0.5, 0.8333, 0.4469], ["N", 0.5, 0.3333, 0.4469], ["N", 0.6667, 0.6667, 0.4469], ["N", 0.8333, 1.0, 0.4469], ["N", 0.6667, 0.1667, 0.4469], ["N", 0.8333, 0.5, 0.4469], ["N", 0.0, 0.8333, 0.4469], ["N", 1.0, 0.3333, 0.4469], ["Ga", 0.1667, 0.6667, 0.4075], ["Ga", 0.3333, 1.0, 0.4075], ["Ga", 0.1667, 0.1667, 0.4075], ["Ga", 0.3333, 0.5, 0.4075], ["Ga", 0.5, 0.8333, 0.4075], ["Ga", 0.5, 0.3333, 0.4075], ["Ga", 0.6667, 0.6667, 0.4075], ["Ga", 0.8333, 1.0, 0.4075], ["Ga", 0.6667, 0.1667, 0.4075], ["Ga", 0.8333, 0.5, 0.4075], ["Ga", 0.0, 0.8333, 0.4075], ["Ga", 1.0, 0.3333, 0.4075], ["N", 0.0, 0.5, 0.3947], ["N", 0.1667, 0.8333, 0.3947], ["N", 0.0, 0.0, 0.3947], ["N", 0.1667, 0.3333, 0.3947], ["N", 0.3333, 0.6667, 0.3947], ["N", 0.3333, 0.1667, 0.3947], ["N", 0.5, 0.5, 0.3947], ["N", 0.6667, 0.8333, 0.3947], ["N", 0.5, 0.0, 0.3947], ["N", 0.6667, 0.3333, 0.3947], ["N", 0.8333, 0.6667, 0.3947], ["N", 0.8333, 0.1667, 0.3947], ["Ga", 0.0, 0.5, 0.3553], ["Ga", 0.1667, 0.8333, 0.3553], ["Ga", 0.0, 0.0, 0.3553], ["Ga", 0.1667, 0.3333, 0.3553], ["Ga", 0.3333, 0.6667, 0.3553], ["Ga", 0.3333, 0.1667, 0.3553], ["Ga", 0.5, 0.5, 0.3553], ["Ga", 0.6667, 0.8333, 0.3553], ["Ga", 0.5, 0.0, 0.3553], ["Ga", 0.6667, 0.3333, 0.3553], ["Ga", 0.8333, 0.6667, 0.3553], ["Ga", 0.8333, 0.1667, 0.3553], ["N", 0.1667, 0.6667, 0.3424], ["N", 0.3333, 1.0, 0.3424], ["N", 0.1667, 0.1667, 0.3424], ["N", 0.3333, 0.5, 0.3424], ["N", 0.5, 0.8333, 0.3424], ["N", 0.5, 0.3333, 0.3424], ["N", 0.6667, 0.6667, 0.3424], ["N", 0.8333, 1.0, 0.3424], ["N", 0.6667, 0.1667, 0.3424], ["N", 0.8333, 0.5, 0.3424], ["N", 0.0, 0.8333, 0.3424], ["N", 1.0, 0.3333, 0.3424], ["H", 0.3333, 1.0, 0.3219], ["H", 0.1667, 0.1667, 0.3219], ["H", 0.3333, 0.5, 0.3219], ["H", 0.5, 0.8333, 0.3219], ["H", 0.6667, 0.6667, 0.3219], ["H", 0.6667, 0.1667, 0.3219], ["H", 0.8333, 0.5, 0.3219], ["H", 0.0, 0.8333, 0.3219], ["H", 1.0, 0.3333, 0.3219], ["Ga", 0.0203, 0.5029, 0.0015], ["Ga", 0.1621, 0.8316, 0.9998], ["Ga", 0.0128, 0.0041, 0.9963], ["Ga", 0.1602, 0.3497, 0.0027], ["Ga", 0.3161, 0.6517, 0.002], ["Ga", 0.3414, 0.1814, 0.9953], ["Ga", 0.5013, 0.4969, 0.0087], ["Ga", 0.6492, 0.8177, 0.0018], ["Ga", 0.4842, 0.9905, 0.996], ["Ga", 0.6783, 0.3349, 0.9969], ["Ga", 0.8338, 0.6696, 0.997], ["Ga", 0.8347, 0.1645, 0.9955], ["N", 0.1678, 0.6746, 0.0156], ["N", 0.3271, 0.0059, 0.0113], ["N", 0.1695, 0.1793, 0.0106], ["N", 0.3368, 0.4994, 0.0157], ["N", 0.4867, 0.8262, 0.0129], ["N", 0.511, 0.3338, 0.0127], ["N", 0.6686, 0.6636, 0.0145], ["N", 0.8296, 0.9919, 0.0092], ["N", 0.6623, 0.1597, 0.0096], ["N", 0.8432, 0.5038, 0.0104], ["N", 0.9981, 0.835, 0.013], ["N", 0.9867, 0.3239, 0.0154], ["Ga", 0.166, 0.6685, 0.0536], ["Ga", 0.3324, 0.0006, 0.0506], ["Ga", 0.167, 0.1675, 0.0508], ["Ga", 0.332, 0.5002, 0.0546], ["Ga", 0.4977, 0.8336, 0.052], ["Ga", 0.5012, 0.3291, 0.0524], ["Ga", 0.6705, 0.6691, 0.0534], ["Ga", 0.8345, 0.0003, 0.0502], ["Ga", 0.6662, 0.165, 0.05], ["Ga", 0.8346, 0.5009, 0.0506], ["Ga", 0.9998, 0.8337, 0.0515], ["Ga", 0.9966, 0.3314, 0.0533], ["N", 0.0, 0.5, 0.0651], ["N", 0.1667, 0.8333, 0.0651], ["N", 0.0, 0.0, 0.0651], ["N", 0.1667, 0.3333, 0.0651], ["N", 0.3333, 0.6667, 0.0651], ["N", 0.3333, 0.1667, 0.0651], ["N", 0.5, 0.5, 0.0651], ["N", 0.6667, 0.8333, 0.0651], ["N", 0.5, 0.0, 0.0651], ["N", 0.6667, 0.3333, 0.0651], ["N", 0.8333, 0.6667, 0.0651], ["N", 0.8333, 0.1667, 0.0651], ["Ga", 0.0, 0.5, 0.1045], ["Ga", 0.1667, 0.8333, 0.1045], ["Ga", 0.0, 0.0, 0.1045], ["Ga", 0.1667, 0.3333, 0.1045], ["Ga", 0.3333, 0.6667, 0.1045], ["Ga", 0.3333, 0.1667, 0.1045], ["Ga", 0.5, 0.5, 0.1045], ["Ga", 0.6667, 0.8333, 0.1045], ["Ga", 0.5, 0.0, 0.1045], ["Ga", 0.6667, 0.3333, 0.1045], ["Ga", 0.8333, 0.6667, 0.1045], ["Ga", 0.8333, 0.1667, 0.1045], ["N", 0.1667, 0.6667, 0.1173], ["N", 0.3333, 1.0, 0.1173], ["N", 0.1667, 0.1667, 0.1173], ["N", 0.3333, 0.5, 0.1173], ["N", 0.5, 0.8333, 0.1173], ["N", 0.5, 0.3333, 0.1173], ["N", 0.6667, 0.6667, 0.1173], ["N", 0.8333, 1.0, 0.1173], ["N", 0.6667, 0.1667, 0.1173], ["N", 0.8333, 0.5, 0.1173], ["N", 0.0, 0.8333, 0.1173], ["N", 1.0, 0.3333, 0.1173], ["Ga", 0.1667, 0.6667, 0.1567], ["Ga", 0.3333, 1.0, 0.1567], ["Ga", 0.1667, 0.1667, 0.1567], ["Ga", 0.3333, 0.5, 0.1567], ["Ga", 0.5, 0.8333, 0.1567], ["Ga", 0.5, 0.3333, 0.1567], ["Ga", 0.6667, 0.6667, 0.1567], ["Ga", 0.8333, 1.0, 0.1567], ["Ga", 0.6667, 0.1667, 0.1567], ["Ga", 0.8333, 0.5, 0.1567], ["Ga", 0.0, 0.8333, 0.1567], ["Ga", 1.0, 0.3333, 0.1567], ["N", 0.0, 0.5, 0.1696], ["N", 0.1667, 0.8333, 0.1696], ["N", 0.0, 0.0, 0.1696], ["N", 0.1667, 0.3333, 0.1696], ["N", 0.3333, 0.6667, 0.1696], ["N", 0.3333, 0.1667, 0.1696], ["N", 0.5, 0.5, 0.1696], ["N", 0.6667, 0.8333, 0.1696], ["N", 0.5, 0.0, 0.1696], ["N", 0.6667, 0.3333, 0.1696], ["N", 0.8333, 0.6667, 0.1696], ["N", 0.8333, 0.1667, 0.1696], ["Ga", 0.0, 0.5, 0.2089], ["Ga", 0.1667, 0.8333, 0.2089], ["Ga", 0.0, 0.0, 0.2089], ["Ga", 0.1667, 0.3333, 0.2089], ["Ga", 0.3333, 0.6667, 0.2089], ["Ga", 0.3333, 0.1667, 0.2089], ["Ga", 0.5, 0.5, 0.2089], ["Ga", 0.6667, 0.8333, 0.2089], ["Ga", 0.5, 0.0, 0.2089], ["Ga", 0.6667, 0.3333, 0.2089], ["Ga", 0.8333, 0.6667, 0.2089], ["Ga", 0.8333, 0.1667, 0.2089], ["N", 0.1667, 0.6667, 0.2218], ["N", 0.3333, 1.0, 0.2218], ["N", 0.1667, 0.1667, 0.2218], ["N", 0.3333, 0.5, 0.2218], ["N", 0.5, 0.8333, 0.2218], ["N", 0.5, 0.3333, 0.2218], ["N", 0.6667, 0.6667, 0.2218], ["N", 0.8333, 1.0, 0.2218], ["N", 0.6667, 0.1667, 0.2218], ["N", 0.8333, 0.5, 0.2218], ["N", 0.0, 0.8333, 0.2218], ["N", 1.0, 0.3333, 0.2218], ["H", 0.3333, 1.0, 0.2423], ["H", 0.1667, 0.1667, 0.2423], ["H", 0.3333, 0.5, 0.2423], ["H", 0.5, 0.8333, 0.2423], ["H", 0.6667, 0.6667, 0.2423], ["H", 0.6667, 0.1667, 0.2423], ["H", 0.8333, 0.5, 0.2423], ["H", 0.0, 0.8333, 0.2423], ["H", 1.0, 0.3333, 0.2423], ["Pr", 0.1592, 0.7221, 0.7568], ["O", 0.3461, 0.7237, 0.8946], ["O", 0.514, 0.7294, 0.647], ["Pr", 0.1301, 0.5189, 0.6933], ["Be", 0.7458, 0.2626, 0.7932], ["Pr", 0.159, 0.9878, 0.8056], ["O", 0.3967, 0.3527, 0.6961], ["N", 0.4767, 0.0512, 0.7102], ["Pr", 0.4189, 0.1475, 0.7468], ["O", 0.1004, 0.878, 0.6575], ["N", 0.3717, 0.2332, 0.9586], ["O", 0.3092, 0.9554, 0.8406], ["Be", 0.2421, 0.308, 0.6805], ["Be", 0.0684, 0.9837, 0.6738], ["N", 0.862, 0.4262, 0.6798], ["N", 0.7207, 0.3416, 0.8197], ["N", 0.8112, 0.1299, 0.6065], ["Pr", 0.8532, 0.9986, 0.8253], ["Pr", 0.5738, 0.8468, 0.8746], ["N", 0.867, 0.1803, 0.9571], ["O", 0.3804, 0.726, 0.7041], ["Pr", 0.6174, 0.5016, 0.9407], ["O", 0.247, 0.2084, 0.8337], ["N", 0.9022, 0.3027, 0.7812], ["Pr", 0.6337, 0.4954, 0.6241], ["O", 0.3428, 0.3281, 0.7499], ["O", 0.8126, 0.2745, 0.9003], ["Be", 0.9882, 0.8167, 0.9587], ["Be", 0.4173, 0.1265, 0.6269], ["Be", 0.3062, 0.3306, 0.7208], ["O", 0.715, 0.3555, 0.6039], ["O", 0.644, 0.7431, 0.7279], ["O", 0.7097, 0.5532, 0.8963], ["Pr", 0.8045, 0.9299, 0.9464], ["N", 0.0431, 0.9916, 0.9579], ["O", 0.4733, 0.1338, 0.9021], ["Pr", 0.3034, 0.486, 0.882], ["Pr", 0.1665, 0.8043, 0.6185], ["Pr", 0.5802, 0.9344, 0.6252], ["N", 0.9296, 0.8402, 0.8295], ["O", 0.26, 0.5932, 0.8443], ["O", 0.4099, 0.5085, 0.927], ["Pr", 0.9131, 0.878, 0.7421], ["Pr", 0.5497, 0.9008, 0.7361], ["Be", 0.1426, 0.2487, 0.8193], ["N", 0.9465, 0.91, 0.6977], ["N", 0.8474, 0.6228, 0.7553], ["N", 0.8238, 0.7001, 0.9593], ["O", 0.1077, 0.4128, 0.91], ["Pr", 0.8387, 0.4099, 0.7409], ["N", 0.3813, 0.8128, 0.5946], ["O", 0.085, 0.4918, 0.7403], ["O", 0.1422, 0.3534, 0.6035], ["Pr", 0.7356, 0.3769, 0.8688], ["Pr", 0.3029, 0.5761, 0.6233], ["O", 0.109, 0.7198, 0.7086], ["O", 0.0735, 0.6607, 0.8018], ["Pr", 0.4914, 0.9922, 0.8048], ["O", 0.1139, 0.7888, 0.9633], ["N", 0.1309, 0.1499, 0.6676], ["O", 0.0495, 0.1219, 0.7971], ["O", 0.7125, 0.8571, 0.6], ["Pr", 0.3102, 0.8764, 0.6831], ["Pr", 0.9645, 0.192, 0.8873], ["O", 0.6729, 0.553, 0.6692], ["Pr", 0.839, 0.6214, 0.8051], ["Pr", 0.3065, 0.1238, 0.8728], ["Pr", 0.104, 0.301, 0.7615], ["Pr", 0.5945, 0.5393, 0.7499], ["O", 0.9428, 0.5872, 0.8591], ["O", 0.2094, 0.4016, 0.8032], ["O", 0.1332, 0.8954, 0.8919], ["O", 0.3958, 0.1337, 0.7929], ["O", 0.2753, 0.4459, 0.6624], ["Pr", 0.9429, 0.1345, 0.6938], ["Pr", 0.4834, 0.3402, 0.8162], ["Pr", 0.2068, 0.2073, 0.6247], ["O", 0.7081, 0.3564, 0.9591], ["O", 0.6004, 0.8835, 0.828], ["O", 0.1891, 0.2196, 0.8987], ["Pr", 0.1903, 0.7446, 0.8624], ["O", 0.866, 0.0857, 0.7444], ["N", 0.4354, 0.9501, 0.9593], ["O", 0.1453, 0.936, 0.7592], ["O", 0.0566, 0.5567, 0.601], ["O", 0.8289, 0.9537, 0.8747], ["O", 0.5471, 0.6324, 0.8708], ["O", 0.1877, 0.6675, 0.6506], ["O", 0.0147, 0.2399, 0.8433], ["Pr", 0.024, 0.4434, 0.8195], ["O", 0.5988, 0.765, 0.9662], ["O", 0.4134, 0.9991, 0.6405], ["N", 0.8906, 0.3133, 0.6806], ["O", 0.4509, 0.4845, 0.6017], ["O", 0.0, 0.0235, 0.6016], ["Be", 0.5856, 0.5218, 0.8772], ["Pr", 0.9552, 0.4133, 0.9403], ["Pr", 0.262, 0.0008, 0.9383], ["Pr", 0.9023, 0.7796, 0.8752], ["Be", 0.8024, 0.1533, 0.7644], ["Pr", 0.4202, 0.6424, 0.8069], ["O", 0.4672, 0.2683, 0.6407], ["Pr", 0.5062, 0.6183, 0.6854], ["Pr", 0.4127, 0.7398, 0.9397], ["O", 0.6111, 0.3546, 0.7299], ["O", 0.1634, 0.3147, 0.7113], ["Pr", 0.5824, 0.2915, 0.6844], ["O", 0.3177, 0.093, 0.6013], ["O", 0.6285, 0.9251, 0.9185], ["O", 0.5128, 0.3763, 0.8638], ["Be", 0.8502, 0.0033, 0.6043], ["Pr", 0.6226, 0.1324, 0.934], ["N", 0.6456, 0.1298, 0.7696], ["Pr", 0.9192, 0.6856, 0.6827], ["Pr", 0.2122, 0.2977, 0.9429], ["N", 0.1621, 0.4958, 0.9745], ["N", 0.5836, 0.5624, 0.7966], ["Pr", 0.9049, 0.3519, 0.6268], ["N", 0.3996, 0.7993, 0.7747]]}, "definitions": "The barrier for holes is the channel's valence edge less the insulator's, and that for electrons is the insulator's conduction edge less the channel's. By our own rule, the glass's valence edge passes over one filled level for every 20 anions, which in oxides usually puts it 0.2 to 0.7 eV under the highest, and with nitrogen can put it further. Its conduction edge passes over up to as many empty levels that are spread over fewer than ten atoms.", "run_times": ["r²SCAN and HSE06 on the channel's crystal in our DFT code (4 atoms): 11 s on 16 vCPUs (Intel Xeon).", "melt, quench and vibrations of the glass with PET-MAD, 6 runs (100 atoms): 1,668 to 1,767 s each on 4 vCPUs (AMD EPYC).", "r²SCAN relaxation of the glass in our DFT code, 6 runs (100 atoms): 410 to 947 s each on 16 vCPUs (AMD EPYC, Intel Xeon).", "levels of the glass in our DFT code, once with HSE06 and twice with dielectric-dependent PBE0, 6 runs (100 atoms): 228 to 587 s each on 16 vCPUs (AMD EPYC, Intel Xeon).", "melt and quench of the insulator on the channel with PET-MAD, 10 runs (287 atoms): 1,075 to 1,785 s each on 16 vCPUs (AMD EPYC).", "r²SCAN relaxation of the stack in our DFT code, 10 runs (377 atoms): 597 to 1,697 s each on 16 vCPUs (AMD EPYC, Intel Xeon)."]}